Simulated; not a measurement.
{"series": "XPS shifts: perfect cells of amorphous In–Ga–Zn oxides with In:Ga = 1:2", "what_changes": "Zn's share of the cations, and the rate of cooling where the members' names differ in it", "about": "These values are gathered from the members' own records, and the series may have further members that aren't given here. A pair of members is compared in the methods that have both. The methods disagree on it if two put it in opposite orders, each by more than any stated margin, and it's otherwise too close to tell if one is within that margin. Signs are counted likewise. A percentage is null where the mean size is within the margin. Agreement between methods doesn't show that they're right.", "quantities": [{"quantity": "the standard deviation over a film of the Ga 2p shift of an atom drawn at random, with the hole, in eV", "methods_and_checks": ["Plane-wave PAW DFT in VASP 6.6.1, with the potentials In_d, Ga_d_GW, Zn, O and H, at 450 eV, in a periodic amorphous cell of about 72 metal atoms, made self-consistent at the one k-point (¼, ¼, ¼). Each run begins with a rough one in PBEsol, which in a charged cell gives a BRMIX warning, as it starts from neutral atoms. Every run is a single point at a structure that r²SCAN relaxed in our DFT code, in a cell that a learned potential had quenched. r²SCAN and LAK are meta-GGAs, and HSE06 is a screened hybrid. A shift is a core electron's binding energy, as XPS sees it, less its element's mean in the perfect cell. An initial-state shift has no hole, and is that of the depth of r²SCAN's 1s level, for the metals too. A shift with the hole comes from the cost in total energy of taking an electron from one atom's O 1s, In 3d, Ga 2p or Zn 2p shell and out of the cell, while the valence electrons relax, without spin, and the atoms and the other core electrons are held. That cost less the 1s level's depth is set against its mean over eight O, or two atoms of that metal, drawn at random from the perfect cell, and the difference is added to the initial-state shift. So a cell's drawn atoms of one element have the same mean shift in every method, and the methods' agreement on the metals is partly by construction. The crystals were relaxed in r²SCAN in VASP, and then run likewise. In, Ga and Zn count as bonded to O within 2.65, 2.35 and 2.5 Å, and to H within 2.45, 2.2 and 2.25, and H to O within 1.3. An initial-state shift can have the wrong sign beside a defect: in our first 450 or so defects, r²SCAN's hole added 0.4 to 1.0 eV at a hydroxyl, and took 0.3 to 1.0 eV from a metal with trapped electrons, 0.2 ± 0.1 from a hydride's metal and 0.1 ± 0.2 from an O beside a vacancy. Beside a charged defect that was alone, with no free carriers, the shifts would be roughly 0.2 eV higher for each positive charge and lower for each negative one, which can be 100% of them, and that isn't added. The few drawn atoms leave the zero of the shifts with a hole unsure by about 0.04 eV, or 8% of a shift of 0.5 eV. In five defects' cells, a cutoff of 600 eV or four k-points moved r²SCAN's shifts by at most 0.01 eV, or 2% of their mean size. Between gases, such shifts were within about 5% of those of PySCF with all electrons, though each metal had only two or three gases. No larger cell was tried, and no second code has repeated a film. Against hydroxyls' measured O 1s shifts in eight crystalline hydroxides and oxyhydroxides, r²SCAN's were 14% (0.16 eV) off on average, mostly too small, which passes our bar of 25%. LAK's and HSE06's were 12% off. In amorphous InGaZnO₄, ZnGa₂O₄ and ZnAl₂O₄, seven separations of O 1s from a metal's line, less the same in that metal's own oxide, were 92% (0.23 eV) off in r²SCAN, which misses that bar, though the sources themselves scatter by 0.1 to 0.3 eV. The shifts of metal–metal bonds in GaSe and InSe had the right sign and were 33% too small, but are too few for a test. No shift at a vacancy or a hydride was checked. The methods share their atoms, so they can agree on a difference that is only the sample's scatter."], "members": [{"member": "In:Ga:Zn = 1:2:0, cooled at 10 K/ps", "note": "Over 16 values, with a standard error of about 0.04.", "r²SCAN": 0.25, "LAK": 0.25, "HSE06": 0.25}, {"member": "In:Ga:Zn = 1:2:1, cooled at 10 K/ps", "note": "Over 16 values, with a standard error of about 0.04.", "r²SCAN": 0.22, "LAK": 0.23, "HSE06": 0.22}], "agreement": {"margin": 0.06, "all methods": {"on_each_member's_sign": {"agree": 2, "disagree": 0}, "on_each_pair's_order": {"agree": 0, "disagree": 0, "too_close_to_tell": 1}}, "LAK against r²SCAN": {"on_each_member's_sign": {"agree": 2, "disagree": 0}, "on_each_pair's_order": {"agree": 0, "disagree": 0, "too_close_to_tell": 1}, "mean_difference": 0.005, "mean_absolute_difference_as_percent_of_the_mean_size": 2.1, "mean_absolute_difference_in_changes_between_members_as_percent_of_their_mean_size": null}, "HSE06 against r²SCAN": {"on_each_member's_sign": {"agree": 2, "disagree": 0}, "on_each_pair's_order": {"agree": 0, "disagree": 0, "too_close_to_tell": 1}, "mean_difference": 0.0, "mean_absolute_difference_as_percent_of_the_mean_size": 0.0, "mean_absolute_difference_in_changes_between_members_as_percent_of_their_mean_size": null}}}, {"quantity": "the standard deviation over a film of the In 3d shift of an atom drawn at random, with the hole, in eV", "methods_and_checks": ["Plane-wave PAW DFT in VASP 6.6.1, with the potentials In_d, Ga_d_GW, Zn, O and H, at 450 eV, in a periodic amorphous cell of about 72 metal atoms, made self-consistent at the one k-point (¼, ¼, ¼). Each run begins with a rough one in PBEsol, which in a charged cell gives a BRMIX warning, as it starts from neutral atoms. Every run is a single point at a structure that r²SCAN relaxed in our DFT code, in a cell that a learned potential had quenched. r²SCAN and LAK are meta-GGAs, and HSE06 is a screened hybrid. A shift is a core electron's binding energy, as XPS sees it, less its element's mean in the perfect cell. An initial-state shift has no hole, and is that of the depth of r²SCAN's 1s level, for the metals too. A shift with the hole comes from the cost in total energy of taking an electron from one atom's O 1s, In 3d, Ga 2p or Zn 2p shell and out of the cell, while the valence electrons relax, without spin, and the atoms and the other core electrons are held. That cost less the 1s level's depth is set against its mean over eight O, or two atoms of that metal, drawn at random from the perfect cell, and the difference is added to the initial-state shift. So a cell's drawn atoms of one element have the same mean shift in every method, and the methods' agreement on the metals is partly by construction. The crystals were relaxed in r²SCAN in VASP, and then run likewise. In, Ga and Zn count as bonded to O within 2.65, 2.35 and 2.5 Å, and to H within 2.45, 2.2 and 2.25, and H to O within 1.3. An initial-state shift can have the wrong sign beside a defect: in our first 450 or so defects, r²SCAN's hole added 0.4 to 1.0 eV at a hydroxyl, and took 0.3 to 1.0 eV from a metal with trapped electrons, 0.2 ± 0.1 from a hydride's metal and 0.1 ± 0.2 from an O beside a vacancy. Beside a charged defect that was alone, with no free carriers, the shifts would be roughly 0.2 eV higher for each positive charge and lower for each negative one, which can be 100% of them, and that isn't added. The few drawn atoms leave the zero of the shifts with a hole unsure by about 0.04 eV, or 8% of a shift of 0.5 eV. In five defects' cells, a cutoff of 600 eV or four k-points moved r²SCAN's shifts by at most 0.01 eV, or 2% of their mean size. Between gases, such shifts were within about 5% of those of PySCF with all electrons, though each metal had only two or three gases. No larger cell was tried, and no second code has repeated a film. Against hydroxyls' measured O 1s shifts in eight crystalline hydroxides and oxyhydroxides, r²SCAN's were 14% (0.16 eV) off on average, mostly too small, which passes our bar of 25%. LAK's and HSE06's were 12% off. In amorphous InGaZnO₄, ZnGa₂O₄ and ZnAl₂O₄, seven separations of O 1s from a metal's line, less the same in that metal's own oxide, were 92% (0.23 eV) off in r²SCAN, which misses that bar, though the sources themselves scatter by 0.1 to 0.3 eV. The shifts of metal–metal bonds in GaSe and InSe had the right sign and were 33% too small, but are too few for a test. No shift at a vacancy or a hydride was checked. The methods share their atoms, so they can agree on a difference that is only the sample's scatter."], "members": [{"member": "In:Ga:Zn = 1:2:0, cooled at 10 K/ps", "note": "Over 16 values, with a standard error of about 0.05.", "r²SCAN": 0.26, "LAK": 0.27, "HSE06": 0.27}, {"member": "In:Ga:Zn = 1:2:1, cooled at 10 K/ps", "note": "Over 16 values, with a standard error of about 0.06.", "r²SCAN": 0.34, "LAK": 0.36, "HSE06": 0.36}], "agreement": {"margin": 0.09, "all methods": {"on_each_member's_sign": {"agree": 2, "disagree": 0}, "on_each_pair's_order": {"agree": 0, "disagree": 0, "too_close_to_tell": 1}}, "LAK against r²SCAN": {"on_each_member's_sign": {"agree": 2, "disagree": 0}, "on_each_pair's_order": {"agree": 0, "disagree": 0, "too_close_to_tell": 1}, "mean_difference": 0.015, "mean_absolute_difference_as_percent_of_the_mean_size": 5.0, "mean_absolute_difference_in_changes_between_members_as_percent_of_their_mean_size": null}, "HSE06 against r²SCAN": {"on_each_member's_sign": {"agree": 2, "disagree": 0}, "on_each_pair's_order": {"agree": 0, "disagree": 0, "too_close_to_tell": 1}, "mean_difference": 0.015, "mean_absolute_difference_as_percent_of_the_mean_size": 5.0, "mean_absolute_difference_in_changes_between_members_as_percent_of_their_mean_size": null}}}, {"quantity": "the standard deviation over a film of the O 1s shift of an atom drawn at random, with the hole, in eV", "methods_and_checks": ["Plane-wave PAW DFT in VASP 6.6.1, with the potentials In_d, Ga_d_GW, Zn, O and H, at 450 eV, in a periodic amorphous cell of about 72 metal atoms, made self-consistent at the one k-point (¼, ¼, ¼). Each run begins with a rough one in PBEsol, which in a charged cell gives a BRMIX warning, as it starts from neutral atoms. Every run is a single point at a structure that r²SCAN relaxed in our DFT code, in a cell that a learned potential had quenched. r²SCAN and LAK are meta-GGAs, and HSE06 is a screened hybrid. A shift is a core electron's binding energy, as XPS sees it, less its element's mean in the perfect cell. An initial-state shift has no hole, and is that of the depth of r²SCAN's 1s level, for the metals too. A shift with the hole comes from the cost in total energy of taking an electron from one atom's O 1s, In 3d, Ga 2p or Zn 2p shell and out of the cell, while the valence electrons relax, without spin, and the atoms and the other core electrons are held. That cost less the 1s level's depth is set against its mean over eight O, or two atoms of that metal, drawn at random from the perfect cell, and the difference is added to the initial-state shift. So a cell's drawn atoms of one element have the same mean shift in every method, and the methods' agreement on the metals is partly by construction. The crystals were relaxed in r²SCAN in VASP, and then run likewise. In, Ga and Zn count as bonded to O within 2.65, 2.35 and 2.5 Å, and to H within 2.45, 2.2 and 2.25, and H to O within 1.3. An initial-state shift can have the wrong sign beside a defect: in our first 450 or so defects, r²SCAN's hole added 0.4 to 1.0 eV at a hydroxyl, and took 0.3 to 1.0 eV from a metal with trapped electrons, 0.2 ± 0.1 from a hydride's metal and 0.1 ± 0.2 from an O beside a vacancy. Beside a charged defect that was alone, with no free carriers, the shifts would be roughly 0.2 eV higher for each positive charge and lower for each negative one, which can be 100% of them, and that isn't added. The few drawn atoms leave the zero of the shifts with a hole unsure by about 0.04 eV, or 8% of a shift of 0.5 eV. In five defects' cells, a cutoff of 600 eV or four k-points moved r²SCAN's shifts by at most 0.01 eV, or 2% of their mean size. Between gases, such shifts were within about 5% of those of PySCF with all electrons, though each metal had only two or three gases. No larger cell was tried, and no second code has repeated a film. Against hydroxyls' measured O 1s shifts in eight crystalline hydroxides and oxyhydroxides, r²SCAN's were 14% (0.16 eV) off on average, mostly too small, which passes our bar of 25%. LAK's and HSE06's were 12% off. In amorphous InGaZnO₄, ZnGa₂O₄ and ZnAl₂O₄, seven separations of O 1s from a metal's line, less the same in that metal's own oxide, were 92% (0.23 eV) off in r²SCAN, which misses that bar, though the sources themselves scatter by 0.1 to 0.3 eV. The shifts of metal–metal bonds in GaSe and InSe had the right sign and were 33% too small, but are too few for a test. No shift at a vacancy or a hydride was checked. The methods share their atoms, so they can agree on a difference that is only the sample's scatter."], "members": [{"member": "In:Ga:Zn = 1:2:0, cooled at 10 K/ps", "note": "Over 64 values, with a standard error of about 0.04.", "r²SCAN": 0.44, "LAK": 0.45, "HSE06": 0.45}, {"member": "In:Ga:Zn = 1:2:1, cooled at 10 K/ps", "note": "Over 64 values, with a standard error of about 0.04.", "r²SCAN": 0.43, "LAK": 0.43, "HSE06": 0.44}], "agreement": {"margin": 0.06, "all methods": {"on_each_member's_sign": {"agree": 2, "disagree": 0}, "on_each_pair's_order": {"agree": 0, "disagree": 0, "too_close_to_tell": 1}}, "LAK against r²SCAN": {"on_each_member's_sign": {"agree": 2, "disagree": 0}, "on_each_pair's_order": {"agree": 0, "disagree": 0, "too_close_to_tell": 1}, "mean_difference": 0.005, "mean_absolute_difference_as_percent_of_the_mean_size": 1.1, "mean_absolute_difference_in_changes_between_members_as_percent_of_their_mean_size": null}, "HSE06 against r²SCAN": {"on_each_member's_sign": {"agree": 2, "disagree": 0}, "on_each_pair's_order": {"agree": 0, "disagree": 0, "too_close_to_tell": 1}, "mean_difference": 0.01, "mean_absolute_difference_as_percent_of_the_mean_size": 2.3, "mean_absolute_difference_in_changes_between_members_as_percent_of_their_mean_size": null}}}, {"quantity": "the mean over a film of the binding energy of O 1s less Ga 2p's, less the same in crystalline β-Ga₂O₃, in eV", "methods_and_checks": ["Plane-wave PAW DFT in VASP 6.6.1, with the potentials In_d, Ga_d_GW, Zn, O and H, at 450 eV, in a periodic amorphous cell of about 72 metal atoms, made self-consistent at the one k-point (¼, ¼, ¼). Each run begins with a rough one in PBEsol, which in a charged cell gives a BRMIX warning, as it starts from neutral atoms. Every run is a single point at a structure that r²SCAN relaxed in our DFT code, in a cell that a learned potential had quenched. r²SCAN and LAK are meta-GGAs, and HSE06 is a screened hybrid. A shift is a core electron's binding energy, as XPS sees it, less its element's mean in the perfect cell. An initial-state shift has no hole, and is that of the depth of r²SCAN's 1s level, for the metals too. A shift with the hole comes from the cost in total energy of taking an electron from one atom's O 1s, In 3d, Ga 2p or Zn 2p shell and out of the cell, while the valence electrons relax, without spin, and the atoms and the other core electrons are held. That cost less the 1s level's depth is set against its mean over eight O, or two atoms of that metal, drawn at random from the perfect cell, and the difference is added to the initial-state shift. So a cell's drawn atoms of one element have the same mean shift in every method, and the methods' agreement on the metals is partly by construction. The crystals were relaxed in r²SCAN in VASP, and then run likewise. In, Ga and Zn count as bonded to O within 2.65, 2.35 and 2.5 Å, and to H within 2.45, 2.2 and 2.25, and H to O within 1.3. An initial-state shift can have the wrong sign beside a defect: in our first 450 or so defects, r²SCAN's hole added 0.4 to 1.0 eV at a hydroxyl, and took 0.3 to 1.0 eV from a metal with trapped electrons, 0.2 ± 0.1 from a hydride's metal and 0.1 ± 0.2 from an O beside a vacancy. Beside a charged defect that was alone, with no free carriers, the shifts would be roughly 0.2 eV higher for each positive charge and lower for each negative one, which can be 100% of them, and that isn't added. The few drawn atoms leave the zero of the shifts with a hole unsure by about 0.04 eV, or 8% of a shift of 0.5 eV. In five defects' cells, a cutoff of 600 eV or four k-points moved r²SCAN's shifts by at most 0.01 eV, or 2% of their mean size. Between gases, such shifts were within about 5% of those of PySCF with all electrons, though each metal had only two or three gases. No larger cell was tried, and no second code has repeated a film. Against hydroxyls' measured O 1s shifts in eight crystalline hydroxides and oxyhydroxides, r²SCAN's were 14% (0.16 eV) off on average, mostly too small, which passes our bar of 25%. LAK's and HSE06's were 12% off. In amorphous InGaZnO₄, ZnGa₂O₄ and ZnAl₂O₄, seven separations of O 1s from a metal's line, less the same in that metal's own oxide, were 92% (0.23 eV) off in r²SCAN, which misses that bar, though the sources themselves scatter by 0.1 to 0.3 eV. The shifts of metal–metal bonds in GaSe and InSe had the right sign and were 33% too small, but are too few for a test. No shift at a vacancy or a hydride was checked. The methods share their atoms, so they can agree on a difference that is only the sample's scatter."], "members": [{"member": "In:Ga:Zn = 1:2:0, cooled at 10 K/ps", "note": "Over 8 values, with a standard error of about 0.03.", "r²SCAN": -0.24, "LAK": -0.22, "HSE06": -0.23}, {"member": "In:Ga:Zn = 1:2:1, cooled at 10 K/ps", "note": "Over 8 values, with a standard error of about 0.01.", "r²SCAN": -0.23, "LAK": -0.22, "HSE06": -0.24}], "agreement": {"margin": 0.04, "all methods": {"on_each_member's_sign": {"agree": 2, "disagree": 0}, "on_each_pair's_order": {"agree": 0, "disagree": 0, "too_close_to_tell": 1}}, "LAK against r²SCAN": {"on_each_member's_sign": {"agree": 2, "disagree": 0}, "on_each_pair's_order": {"agree": 0, "disagree": 0, "too_close_to_tell": 1}, "mean_difference": 0.015, "mean_absolute_difference_as_percent_of_the_mean_size": 6.4, "mean_absolute_difference_in_changes_between_members_as_percent_of_their_mean_size": null}, "HSE06 against r²SCAN": {"on_each_member's_sign": {"agree": 2, "disagree": 0}, "on_each_pair's_order": {"agree": 0, "disagree": 0, "too_close_to_tell": 1}, "mean_difference": 0.0, "mean_absolute_difference_as_percent_of_the_mean_size": 4.3, "mean_absolute_difference_in_changes_between_members_as_percent_of_their_mean_size": null}}}, {"quantity": "the mean over a film of the binding energy of O 1s less In 3d's, less the same in crystalline In₂O₃, in eV", "methods_and_checks": ["Plane-wave PAW DFT in VASP 6.6.1, with the potentials In_d, Ga_d_GW, Zn, O and H, at 450 eV, in a periodic amorphous cell of about 72 metal atoms, made self-consistent at the one k-point (¼, ¼, ¼). Each run begins with a rough one in PBEsol, which in a charged cell gives a BRMIX warning, as it starts from neutral atoms. Every run is a single point at a structure that r²SCAN relaxed in our DFT code, in a cell that a learned potential had quenched. r²SCAN and LAK are meta-GGAs, and HSE06 is a screened hybrid. A shift is a core electron's binding energy, as XPS sees it, less its element's mean in the perfect cell. An initial-state shift has no hole, and is that of the depth of r²SCAN's 1s level, for the metals too. A shift with the hole comes from the cost in total energy of taking an electron from one atom's O 1s, In 3d, Ga 2p or Zn 2p shell and out of the cell, while the valence electrons relax, without spin, and the atoms and the other core electrons are held. That cost less the 1s level's depth is set against its mean over eight O, or two atoms of that metal, drawn at random from the perfect cell, and the difference is added to the initial-state shift. So a cell's drawn atoms of one element have the same mean shift in every method, and the methods' agreement on the metals is partly by construction. The crystals were relaxed in r²SCAN in VASP, and then run likewise. In, Ga and Zn count as bonded to O within 2.65, 2.35 and 2.5 Å, and to H within 2.45, 2.2 and 2.25, and H to O within 1.3. An initial-state shift can have the wrong sign beside a defect: in our first 450 or so defects, r²SCAN's hole added 0.4 to 1.0 eV at a hydroxyl, and took 0.3 to 1.0 eV from a metal with trapped electrons, 0.2 ± 0.1 from a hydride's metal and 0.1 ± 0.2 from an O beside a vacancy. Beside a charged defect that was alone, with no free carriers, the shifts would be roughly 0.2 eV higher for each positive charge and lower for each negative one, which can be 100% of them, and that isn't added. The few drawn atoms leave the zero of the shifts with a hole unsure by about 0.04 eV, or 8% of a shift of 0.5 eV. In five defects' cells, a cutoff of 600 eV or four k-points moved r²SCAN's shifts by at most 0.01 eV, or 2% of their mean size. Between gases, such shifts were within about 5% of those of PySCF with all electrons, though each metal had only two or three gases. No larger cell was tried, and no second code has repeated a film. Against hydroxyls' measured O 1s shifts in eight crystalline hydroxides and oxyhydroxides, r²SCAN's were 14% (0.16 eV) off on average, mostly too small, which passes our bar of 25%. LAK's and HSE06's were 12% off. In amorphous InGaZnO₄, ZnGa₂O₄ and ZnAl₂O₄, seven separations of O 1s from a metal's line, less the same in that metal's own oxide, were 92% (0.23 eV) off in r²SCAN, which misses that bar, though the sources themselves scatter by 0.1 to 0.3 eV. The shifts of metal–metal bonds in GaSe and InSe had the right sign and were 33% too small, but are too few for a test. No shift at a vacancy or a hydride was checked. The methods share their atoms, so they can agree on a difference that is only the sample's scatter."], "members": [{"member": "In:Ga:Zn = 1:2:0, cooled at 10 K/ps", "note": "Over 8 values, with a standard error of about 0.03.", "r²SCAN": 0.2, "LAK": 0.21, "HSE06": 0.19}, {"member": "In:Ga:Zn = 1:2:1, cooled at 10 K/ps", "note": "Over 8 values, with a standard error of about 0.03.", "r²SCAN": 0.21, "LAK": 0.2, "HSE06": 0.18}], "agreement": {"margin": 0.04, "all methods": {"on_each_member's_sign": {"agree": 2, "disagree": 0}, "on_each_pair's_order": {"agree": 0, "disagree": 0, "too_close_to_tell": 1}}, "LAK against r²SCAN": {"on_each_member's_sign": {"agree": 2, "disagree": 0}, "on_each_pair's_order": {"agree": 0, "disagree": 0, "too_close_to_tell": 1}, "mean_difference": 0.0, "mean_absolute_difference_as_percent_of_the_mean_size": 4.9, "mean_absolute_difference_in_changes_between_members_as_percent_of_their_mean_size": null}, "HSE06 against r²SCAN": {"on_each_member's_sign": {"agree": 2, "disagree": 0}, "on_each_pair's_order": {"agree": 0, "disagree": 0, "too_close_to_tell": 1}, "mean_difference": -0.02, "mean_absolute_difference_as_percent_of_the_mean_size": 9.8, "mean_absolute_difference_in_changes_between_members_as_percent_of_their_mean_size": null}}}]}